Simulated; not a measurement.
{"formula": "LiInCl4", "space_group": "C2/m", "property": "relaxed structure and formation energy", "method": {"name": "r²SCAN+rVV10", "program": "dft", "known_error": "On layered crystals in our tests, it missed measured formation enthalpies by 0.08 eV per atom and volumes by 1.9% on average. Its competing phases and elements may have used any of our builds. Put on one zero, their energies agreed within 0.13 meV per atom in nine of ten, but about one magnetic run in fifty ended in another state."}, "notes": ["A learned potential took the relaxation's first steps, and DFT finished it. No distortion of lower symmetry was looked for, except any that an order of spins or orbitals brings, so the crystal may be unstable against one.", "The hull is built from a list of measured and predicted phases of these elements, in the same method. Most of those were relaxed by a learned potential and then loosely by DFT, which in a few left the potential's cell as it was.", "A label such as Cl1 counts that element's sites, in the structure's order.", "The formation energy is relative to bcc Li, fcc In and Cl₂ molecules.", "The gap of a halide in r²SCAN+rVV10 is typically 25 to 35% too narrow, by our tests."], "caution": "Some of these results are doubtful; see the notes after them.", "structure": {"cell": {"a": 13.342, "b": 3.727, "c": 6.327, "beta": 118.89}, "sites": [["Li", "2a", 0, 0, 0], ["In", "2d", 0, 0.5, 0.5], ["Cl", "4i", 0.1252, 0, 0.4641], ["Cl", "4i", 0.3855, 0, 0.0602]], "relaxed_in": "r²SCAN+rVV10", "before_relaxation": {"source": "a calculated one from the Alexandria database", "space_group": "C2/m", "cell": {"a": 14.276, "b": 3.805, "c": 6.469, "beta": 116.03}, "sites": [["Li", "2a", 0, 0, 0], ["In", "2d", 0, 0.5, 0.5], ["Cl", "4i", 0.1149, 0, 0.4513], ["Cl", "4i", 0.3967, 0, 0.0783]]}}, "values": {"formation_energy_eV_per_atom": -1.674, "energy_above_hull_meV_per_atom": 8, "cohesive_energy_eV_per_atom": 3.26, "band_gap_eV": 3.71, "gap_is_direct": false, "least_direct_gap_eV": 3.74, "density_g_per_cm3": 3.18, "volume_Å3_per_atom": 22.95, "magnetic_order": "none", "dimensions_of_bonding": 2, "is_polar": false, "nearest_neighbours_Å": {"In–Cl": 2.44, "Li–Cl": 2.55}, "neighbours": {"Li": "6 Cl (4 at 2.55 and 2 at 2.58 Å) [LiCl₆ octahedron, angles 86 to 94°]", "In": "6 Cl (2 at 2.44 and 4 at 2.58 Å) [InCl₆ octahedron]", "Cl1": "1 Li at 2.58 Å and 2 In at 2.58 Å", "Cl2": "1 In at 2.44 Å and 2 Li at 2.55 Å"}, "shortest_distances_of_other_pairs_Å": {"Li–In": 3.67, "Li–Li": 3.73, "In–In": 3.73}, "lowest_mixture_of_other_formulas": [{"formula": "InCl3", "space_group": "C2/m", "share_of_atoms": 0.667, "formation_energy_eV_per_atom": -1.461, "structure_is_by_analogy": true}, {"formula": "LiCl", "space_group": "Fm-3m", "share_of_atoms": 0.333, "formation_energy_eV_per_atom": -2.126, "structure_is_from": "the Materials Project"}], "energy_above_that_mixture_meV_per_atom": 8}, "notes_on_the_results": {"notes": ["Through its 6 Cl, Li shares edges with 2 Li and 4 In. Through its 6 Cl, In shares edges with 4 Li and 2 In.", "The strongest bonds, judged by their lengths, form layers, and the shortest contact between those is Cl–Cl at 3.65 Å.", "Learned potentials relaxed some other structures of this formula and put them higher, and DFT didn't calculate them, so one may still be lower.", "No moments survive from a start with parallel spins.", "The band gap is indirect, from a point near k = (0.04, 0.11, −0.29) to Γ. The least direct gap lies at Γ. Here k is in the reciprocal axes of the conventional cell."]}, "run_times": {"relaxation_and_ground_state": ["The learned potential PET-MAD, first guess at the structure, which DFT may not use (6 atoms): 13 s on 4 vCPUs (Intel Xeon).", "r²SCAN+rVV10 single point (6 atoms, 60 k-points, spin-polarised): 5 s on 4 vCPUs (AMD EPYC).", "r²SCAN+rVV10 relaxation (6 atoms, 60 k-points, 8 steps): 12 s on 4 vCPUs (Intel Xeon).", "r²SCAN+rVV10 relaxation (6 atoms, 288 k-points, 2 steps): 6 s on 16 vCPUs (AMD EPYC).", "r²SCAN+rVV10 single point with band energies, 3 runs (6 atoms, 72 k-points): from 5 s (bands at 28 k-points) to 7 s (bands at 113 k-points) on 4 vCPUs, summing to 18 s.", "Together these used 4.8 vCPU-minutes."]}}